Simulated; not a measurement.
{"material": "amorphous Ge₃₀S₄₉Te₂₁", "nominal_atomic_percent": {"Ge": 30.0, "S": 49.0, "Te": 21.0}, "how_its_cells_were_made": "A learned potential (a NEP) cooled 6 melts of about 100 atoms (starting temperature 1200 K) at 0.7 K/ps, under 0.3 GPa, and another, PET-MAD, annealed them. VASP, in r²SCAN+rVV10 without spin, then relaxed each glass's atoms and volume at 0 K. The melts were cooled under a load, which was chosen to bring six trial glasses near their measured densities. So fast a quench leaves more disorder than a real glass has, and the composition may really crystallise or unmix.", "cells": 6, "density": {"method": "The volume that VASP's r²SCAN+rVV10 gave after the learned potential's quench.", "known_error": "It was about 4% under the measured density in 32 chalcogenide glasses and films.", "g_per_cm3": 3.56}, "thermal_conductivity": {"method": "Calculated by the harmonic theory of Allen and Feldman, in r²SCAN+rVV10 without spin, by our plane-wave PAW DFT code. That relaxed each cell's atoms again at its volume, to 0.003 eV/Å, and found its force constants by perturbation theory, at 300 eV and Γ. They were interpolated to 4×4×4 wavevectors, with the long-ranged forces of the Born charges. Those forces are left out in cell 6, where the filled and empty levels at that k-point, which may be a defect's, lie within 0.5 eV, and the levels there are smeared by 0.05 eV. A mode's diffusivity sums its couplings to the others by the heat flux, and we gave that sum's delta function a Gaussian's standard deviation of 0.51 to 0.53 meV, which is four spacings of the lower half of the modes. The modes have Bose–Einstein statistics, and the structure is frozen at every temperature. Anharmonicity, the long free paths of sound waves, any electrons' heat and a film's interfaces are left out.", "known_error": "It usually reads low, and it failed its check on changes. For about 35 chalcogenide glasses and films at room temperature, it gave a median of about 0.75 of the measured value, and 0.6 to 1.15 for eight in ten. Most bulk selenides read about 0.7, as did Ge₂Sb₂Te₅, the best-measured film, while one laboratory's films and two Te-rich glasses mostly read high. It followed the changes among bulk Ge–Ga–Se glasses, but among like tellurides it did worse than assuming none. Other temperatures are unchecked, and many such glasses soften or crystallise below 600 K.", "numerical_tests": "In tests on about ten chalcogenide cells, another k-point moved the value at 300 K by up to 4%, and the recommended 500 eV by about 1% at most. Leaving out the Born charges' forces lowered it by 2 to 6%. VASP's force constants, with our own sum, gave 7% more in one cell. Twice the atoms moved GeSe₂'s by −1 ± 3%.", "at_300_k_w_per_m_k": 0.162, "its_standard_error_over_the_cells": 0.004, "by_cell_at_300_k_w_per_m_k": {"1": 0.157, "2": 0.158, "3": 0.163, "4": 0.151, "5": 0.177, "6": 0.168}, "thermal_diffusivity_at_300_k_mm2_per_s": 0.13, "by_temperature_w_per_m_k": {"100 K": 0.134, "150 K": 0.148, "200 K": 0.155, "250 K": 0.16, "300 K": 0.162, "400 K": 0.165, "500 K": 0.167, "600 K": 0.167}}, "minimum_thermal_conductivity": {"method": "Cahill and Pohl's formula, for comparison, with the speeds of sound from Voigt's averages of VASP's r²SCAN+rVV10 elastic constants. For those a learned potential proposed how the ions follow a strain.", "known_error": "It reads high. For about 35 chalcogenides, the value at 300 K was a median 1.3 times the measured one, and 1.1 to 2.1 for eight in ten. Such cells' Young's moduli average about 14% under the measured ones, so the speeds are probably a little low.", "longitudinal_and_transverse_speeds_km_per_s": [2.46, 1.38], "at_300_k_w_per_m_k": 0.3, "at_high_temperature_w_per_m_k": 0.3}, "thermodynamics": {"method": "Our harmonic sums over the same r²SCAN+rVV10 modes of our DFT code, at constant volume.", "known_error": "They weren't checked against measurements. They leave out anharmonicity, expansion, the glass transition and the configurational entropy.", "heat_capacity_j_per_g_k": {"100 K": 0.224, "150 K": 0.282, "200 K": 0.317, "250 K": 0.338, "300 K": 0.352, "400 K": 0.366, "500 K": 0.374, "600 K": 0.378}, "vibrational_entropy_at_300_k_j_per_k_and_mole_of_atoms": 35.1, "zero_point_energy_mev_per_atom": 36.5}, "vibrations": {"method": "Our sums over the same harmonic r²SCAN+rVV10 modes and Allen–Feldman diffusivities of our DFT code, with the cells pooled. A participation ratio is 1 where all atoms share a mode's energy equally.", "known_error": "They weren't checked against measurements. In four cells of various glasses, VASP's wavenumbers agreed within about 5 cm⁻¹ (root mean square). So small a cell describes the lowest band poorly, and overstates a localised mode's participation ratio.", "columns": ["per cent of the modes", "their mean diffusivity in mm²/s", "per cent of the conductivity at 300 K", "their mean participation ratio at Γ", "per cent of the infrared intensity at Γ, by the Born charges of cells 1, 2, 3, 4 and 5"], "by_wavenumber_per_cm": {"0 to 50": [12.1, 0.333, 34.3, 0.3, 0.6], "50 to 100": [18.6, 0.192, 30.0, 0.39, 2.3], "100 to 150": [17.2, 0.125, 17.8, 0.35, 5.7], "150 to 200": [13.7, 0.067, 7.3, 0.23, 6.1], "200 to 250": [5.5, 0.021, 0.9, 0.09, 4.3], "250 to 300": [1.7, 0.007, 0.1, 0.03, 5.3], "300 to 350": [9.3, 0.035, 2.2, 0.11, 26.4], "350 to 400": [13.7, 0.061, 5.5, 0.2, 35.9], "400 to 450": [8.1, 0.038, 1.9, 0.14, 13.4], "450 to 500": [0.1, 0.0, 0.0, 0.02, 0.0]}}, "dielectric_response": {"method": "Perturbation theory in r²SCAN+rVV10 by our DFT code, on one shifted k-point, with the ions' part from the harmonic modes at Γ. One soft mode can dominate that part in a cell, so these are medians over cells 1, 2, 3, 4 and 5.", "known_error": "These weren't checked against measurements, and defect levels in a quenched cell's gap can inflate them. In 99 chalcogenide cells the electronic constant was a median 6% above that of a method in VASP, and the static one 9%. In cells 1, 2 and 5, the program warned that the k-points may be too few for this response.", "electronic_dielectric_constant": 6.38, "static_dielectric_constant": 9.34, "mean_born_charges_e": {"Ge": 2.48, "S": -1.49, "Te": -0.12}}, "run_times": ["r²SCAN+rVV10 relaxation, perturbation theory with a field and Allen–Feldman sums in our DFT code, 5 runs (100 atoms): 691 to 902 s each on 16 vCPUs (AMD EPYC, Intel Xeon).", "r²SCAN+rVV10 relaxation, perturbation theory and Allen–Feldman sums in our DFT code (100 atoms): 705 s on 16 vCPUs (AMD EPYC)."]}